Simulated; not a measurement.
{"formula": "TlMnAcBr6", "space_group": "P-31c", "property": "relaxed structure and formation energy", "method": {"name": "r²SCAN+U+rVV10 (U = 1.7 eV on Mn)", "program": "our DFT code", "known_error": "On oxides and halides with a U in our tests, it missed measured formation enthalpies by 0.03 eV per atom and volumes by 2% on average."}, "notes": ["A learned potential took the relaxation's first steps, and DFT finished it. No distortion of lower symmetry was looked for, except any that an order of spins or orbitals brings, so the crystal may be unstable against one.", "The values with spin–orbit coupling rest on a further run, with no atom moved and the spins started along c. All the others leave it out. In our tests on six compounds, our DFT code and VASP differed by 0.01 eV per atom on average in the coupling's effect on the formation energy.", "The hull is built from a list of measured and predicted phases of these elements, in the same method. Most of those were relaxed by a learned potential and then loosely by DFT, which in a few left the potential's cell as it was.", "The energies of the metals with a U, and of O₂, F₂ and Cl₂, each have a shift that is fitted to measured formation enthalpies.", "Our list of phases has no other structure of this formula, so none was compared.", "Actinium has no stable isotope, so this crystal is radioactive.", "In our tests on five chlorides and bromides, the gap in r²SCAN with a U was up to 1.5 eV too narrow.", "With spin–orbit coupling a gap in r²SCAN+U+rVV10 is usually too narrow, so it needn't be nearer the real one than the gap without.", "r²SCAN+U+rVV10 can choose the wrong magnetic order, or give one to a crystal that really has none."], "caution": "Some of these results are doubtful; see the notes after them.", "structure": {"cell": {"a": 7.464, "c": 13.521}, "sites": [["Tl", "2b", 0, 0, 0], ["Mn", "2c", "1/3", "2/3", 0.25], ["Ac", "2d", "2/3", "1/3", 0.25], ["Br", "12i", 0.034, 0.3834, 0.1309]], "relaxed_in": "r²SCAN+U+rVV10 (U = 1.7 eV on Mn)", "before_relaxation": {"source": "a calculated one from the Alexandria database", "space_group": "P-31c", "cell": {"a": 7.486, "c": 14.408}, "sites": [["Tl", "2b", 0, 0, 0], ["Mn", "2c", "1/3", "2/3", 0.25], ["Ac", "2d", "2/3", "1/3", 0.25], ["Br", "12i", 0.034, 0.3818, 0.1381]]}}, "values": {"formation_energy_eV_per_atom": -1.602, "energy_above_hull_meV_per_atom": 105, "band_gap_eV": 3.92, "gap_is_direct": true, "least_direct_gap_eV": 3.92, "density_g_per_cm3": 4.92, "volume_Å3_per_atom": 36.24, "magnetic_order": "antiferromagnetic", "kind_of_order_is_decided_in_this_method": false, "net_moment_μB_per_formula_unit": 0.0, "formation_energy_with_spin_orbit_eV_per_atom": -1.579, "band_gap_with_spin_orbit_eV": 3.62, "dimensions_of_bonding": 3, "is_polar": false, "nearest_neighbours_Å": {"Mn–Br": 2.71, "Ac–Br": 3.04, "Tl–Br": 3.26}, "neighbours": {"Tl": "6 Br at 3.26 Å [TlBr₆ octahedron, angles 87 to 93°]", "Mn": "6 Br at 2.71 Å [MnBr₆ octahedron, angles 88 to 95°]", "Ac": "6 Br at 3.04 Å [AcBr₆ octahedron, angles 77 to 95°]", "Br": "1 Mn at 2.71 Å, 1 Ac at 3.04 Å and 1 Tl at 3.26 Å"}, "lowest_mixture_of_other_formulas": [{"formula": "TlMnBr3", "space_group": "Pnma", "share_of_atoms": 0.556, "formation_energy_eV_per_atom": -1.159, "structure_is_by_analogy": true}, {"formula": "AcBr3", "space_group": "P6_3/m", "share_of_atoms": 0.444, "formation_energy_eV_per_atom": -2.394, "structure_is_from": "the Materials Project"}], "energy_above_that_mixture_meV_per_atom": 105}, "notes_on_the_results": {"notes": ["Through its 6 Br, Tl shares corners with 6 Mn and 6 Ac. Through its 6 Br, Mn shares edges with 3 Ac, and corners with 6 Tl. Through its 6 Br, Ac shares edges with 3 Mn, and corners with 6 Tl.", "The formation energy is relative to hcp Tl, Mn's fitted energy, fcc Ac and solid Br₂.", "The magnetic order is undecided, since the lowest states are too close to rank with confidence. The spins lie 7.5 Å or more apart and hardly couple, so they would be paramagnetic at all but the lowest temperatures.", "The gap depends on the order: in r²SCAN+U+rVV10 and on the same k-points, another state, with a net moment of 5.0 μB per formula unit, has a gap that is 0.24 eV narrower.", "Occupations of the d shells' natural orbitals, out of 1 for each spin, with U = 1.7 eV on Mn: Mn, majority 1.00 × 5 and minority 0.10 × 2, 0.02 × 3.", "The band gap is direct, at a point near k = (0.67, −0.33, 0.49). Here k is in the reciprocal axes of the conventional cell."]}, "run_times": {"relaxation_and_ground_state": ["The learned potential PET-OMat, first guess at the structure, which DFT may not use (18 atoms): 6 s on 4 vCPUs (AMD EPYC).", "Our DFT code, r²SCAN+U+rVV10 single point, 3 runs (18 atoms, 18 k-points, spin-polarised): from 63 s (light settings) to 2.4 min on 4 vCPUs (Intel Xeon), summing to 4.7 min.", "Our DFT code, r²SCAN+U+rVV10 single point, 5 runs (spin-polarised, light settings): from 29 s (18 atoms, 32 k-points) to 77 s (36 atoms, 16 k-points) on 16 vCPUs (Intel Xeon), summing to 4.0 min.", "Our DFT code, r²SCAN+U+rVV10 relaxation, 3 runs (18 atoms, spin-polarised): from 96 s (75 k-points, 2 steps) to 4.0 min (18 k-points, 11 steps) on 16 vCPUs (Intel Xeon), summing to 7.5 min.", "Our DFT code, r²SCAN+U+rVV10 single point with band energies, 4 runs (18 atoms, spin-polarised): from 39 s (75 k-points, bands at 6 k-points) to 2.3 min (75 k-points, bands at 16 k-points) on 16 vCPUs, summing to 5.2 min.", "Our DFT code, r²SCAN+U+rVV10+SOC single point with band energies, 2 runs (18 atoms, 12 k-points): 11 min (bands at 9 k-points) and 23 min (with a search for the band edges over many further k-points) on 16 vCPUs (Intel Xeon).", "Together these used 14 vCPU-hours."]}}